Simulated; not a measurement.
{"formula": "YCu2As2O4Te2", "space_group": "C2/m", "property": "Bader charges", "method": {"name": "r²SCAN, with Bader's analysis of the density", "program": "our DFT code", "known_error": "In our tests on over 100 crystals, our DFT code's and VASP's mean charges of an element differed by 0.01 e in the median, and by about 0.3 e at most, in perchlorates, where our DFT code's match a calculation with all the electrons."}, "notes": ["A Bader charge is not an oxidation state: in a salt it's usually smaller, and in an alloy it also counts how the atoms share the space.", "Our own script averages the atoms' charges, and gives any maximum of the density on a bond between two like atoms of a non-metal or metalloid to those atoms.", "Electrons between the atoms, as in an electride, count as an atom's unless the density has a maximum there.", "The values leave out spin–orbit coupling."], "values": {"mean_charges_e": {"Y": 2.33, "Cu": 0.23, "As": 1.53, "O": -1.29, "Te": -0.33}, "mean_basin_volumes_Å3": {"Y": 12.4, "Cu": 14.2, "As": 17.4, "O": 14.2, "Te": 32.5}}, "structure": {"cell": {"a": 5.669, "b": 5.607, "c": 12.537, "beta": 98.4}, "sites": [["Y", "2a", 0, 0, 0], ["Cu", "4h", 0, 0.2696, 0.5], ["As", "4i", 0.4767, 0, 0.1834], ["O", "8j", 0.172, 0.2746, 0.8949], ["Te", "4i", 0.1917, 0, 0.3664]], "relaxed_in": "r²SCAN", "starting_structure": "a calculated one from the Alexandria database"}, "ground_state": {"method": "r²SCAN", "program": "our DFT code", "energy_above_hull_meV_per_atom": 85, "magnetic_order": "none"}, "notes_on_the_results": {"notes": ["The remaining notes are on the crystal's structure and ground state.", "The ground state's Fermi level lies about 0.6 eV below a gap of about 0.3 eV, with 1 hole between them for every 11 atoms."]}, "run_times": {"this_property": ["Our DFT code, r²SCAN single point with Bader charges (11 atoms, 484 k-points): 16 s on 16 vCPUs (AMD EPYC)."]}}